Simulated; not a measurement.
{"formula": "LiFeGaF6", "space_group": "P4_2nm", "property": "effective masses", "method": {"name": "r²SCAN+U without spin–orbit coupling or phonons, as the bare bands' conductivity masses, averaged over each edge's carriers at 300 K", "program": "The DFT code and BoltzTraP2 26.3.1"}, "notes": ["A carrier's mass is the harmonic mean over directions.", "The distance to the next band is the least at one k-point, among the states within 0.1 eV of the edge.", "The masses are averaged over magnetic domains.", "The moments are held in their order, which a real crystal may have lost at 300 K. Another order, even of nearly the same energy, can halve or double a heavy mass.", "Values are capped at 50 mₑ. A heavier mass is only rough, and the interpolation's noise can make it far too light.", "These masses can depend strongly on the U, and with the same U two codes differed by a quarter in one of our tests. Real carriers in such a crystal may hop as small polarons, which are left out.", "The remaining notes are on the crystal's structure and ground state.", "In our tests on five chlorides and bromides, the gap in r²SCAN with a U was up to 1.5 eV too narrow. We have tested no fluoride, whose gap may be several eV too narrow.", "r²SCAN+U can choose the wrong magnetic order, or give one to a crystal that really has none."], "caution": "Some of these results are doubtful; see the notes after them.", "values": {"electron_mass_mₑ": 0.59, "electron_masses_by_direction_mₑ": {"in the ab plane": 0.61, "along c": 0.56}, "electron_density_of_states_mass_mₑ": 0.59, "effective_density_of_conduction_states_at_300_K_per_cm3": 1.1e+19, "distance_to_the_next_conduction_band_of_its_spin_eV": 0.32, "hole_mass_mₑ": "over 50", "hole_masses_by_direction_mₑ": {"in the ab plane": "over 50", "along c": 36}, "hole_density_of_states_mass_mₑ": 33, "effective_density_of_valence_states_at_300_K_per_cm3": 4.7e+21, "distance_to_the_next_valence_band_of_its_spin_eV": 0.0}, "structure": {"cell": {"a": 4.63, "c": 9.223}, "sites": [["Li", "2a", 0, 0, 0], ["Fe", "2a", 0, 0, 0.3293], ["Ga", "2a", 0, 0, 0.6626], ["F", "4c", 0.1915, 0.1915, 0.8191], ["F", "4c", 0.1954, 0.1954, 0.5103], ["F", "4c", 0.2122, 0.2122, 0.1596]], "relaxed_in": "r²SCAN+U (U = 2.5 eV on Fe)", "starting_structure": "a calculated one from the Alexandria database"}, "ground_state": {"method": "r²SCAN+U", "program": "dft", "energy_above_hull_meV_per_atom": 0, "magnetic_order": "antiferromagnetic", "kind_of_order_is_decided_in_this_method": false}, "notes_on_the_results": {"notes": ["Holes: 250 mₑ in the ab plane and 36.2 along c, with a harmonic mean of 84. Their density-of-states mass, with all bands and valleys, is 32.6 mₑ. At the edge's own wavevector, the next band of its spin lies 0.06 eV lower. Among the states within 0.1 eV of the edge, that vertical distance falls to zero.", "The magnetic cell is twice as large as the crystal's primitive cell. That folds the bands, so the next band can be the same one, brought from another wavevector.", "The interpolation failed our checks on a uniform k-mesh of 160 points, so these masses are from one of 400, with any finer points near the band edges.", "The remaining notes are on the crystal's structure and ground state.", "The magnetic order is undecided, since the lowest states are too close to rank with confidence.", "The gap depends on the order: in r²SCAN+U and on the same k-points, another state, with a net moment of 4.0 μB per formula unit, has a gap that is 0.17 eV narrower."], "on_the_method": {"known_error": "We have no test on magnets or on bands as narrow as its holes', whose masses depend strongly on the functional and the U, and whose real carriers often hop as small polarons."}}, "run_times": {"this_property": ["r²SCAN+U single point with band energies, 12 runs (36 atoms, 96 k-points, spin-polarised): from 76 s (bands at 1 k-point) to 11 min (bands at 451 k-points) on 16 vCPUs, summing to 55 min.", "BoltzTraP2, band interpolation and Boltzmann transport, 2 runs (36 atoms, 10 bands): 3 s (307 irreducible k-points) and 11 s (975 irreducible k-points) on 4 vCPUs.", "Together these used 15 vCPU-hours."]}}